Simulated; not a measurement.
{"formula": "Hf3IrCu2Al3", "space_group": "P-62m", "property": "orbital make-up of the electronic states", "method": {"name": "r²SCAN, with Löwdin's projections of the states", "program": "our DFT code", "known_error": "In our tests on 61 crystals, our DFT code and VASP agreed within 0.05 eV on a centre and 1 point on a share nine times in ten, but another choice of orbitals often changes a share by 10 to 60% of itself, and typically moves a centre by 0.1 eV, or by 0.3 for an early metal's d and 0.7 for a metal's p."}, "notes": ["Our DFT code projects the states on free atoms' orbitals, made orthogonal by Löwdin's method, and our own script averages over energy, so counts and shares are approximate.", "A shell's centre is the mean energy of the middle 80% of its filled states, over all its element's atoms, and its marks are the means around their 10% and 90% points. Its count includes its share of the bonds, so a formally empty shell has one too.", "Energies are from the Fermi level, and states are counted down to −12 eV, or −17 for Hf 5d and Al 3p. A shell may have gaps between its marks, so its centre is a mean and needn't be a level. Weight in a distant band can pull a mark far out, and the centre too.", "Densities of states are of both spins, and are converged to about 5%, except beside narrow peaks and in dips. Those at the Fermi level are averaged over about 0.1 eV, so beside a steep edge they take in its tail.", "The rest of the states lies in shells that aren't named, such as most elements' outer s, or in no orbital, as between the atoms. Most metals' empty p shells aren't projected on, so their neighbours' counts and shares take in part of that weight.", "These states are calculated without spin–orbit coupling, which would split Hf 5d and Ir 5d."], "structure": {"cell": {"a": 6.482, "c": 4.067}, "sites": [["Hf", "3f", 0.4205, 0, 0], ["Ir", "1a", 0, 0, 0], ["Cu", "2d", "1/3", "2/3", 0.5], ["Al", "3g", 0.7529, 0, 0.5]], "relaxed_in": "r²SCAN", "starting_structure": "a calculated one from the Open Quantum Materials Database"}, "values": {"filled_shells": {"Hf 5d": {"electrons_per_atom": 3.1, "centre_eV": -2.14, "lower_mark_eV": -5.3, "upper_mark_eV": -0.3}, "Ir 5d": {"electrons_per_atom": 8.1, "centre_eV": -3.35, "lower_mark_eV": -5.1, "upper_mark_eV": -1.5}, "Cu 3d": {"electrons_per_atom": 9.6, "centre_eV": -3.59, "lower_mark_eV": -4.2, "upper_mark_eV": -2.8}, "Al 3p": {"electrons_per_atom": 2.5, "centre_eV": -3.18, "lower_mark_eV": -6.8, "upper_mark_eV": -0.4}}, "states_at_the_fermi_level_per_eV_per_atom": 0.59, "mean_states_per_eV_per_atom_in_ranges_from_the_fermi_level": {"−1.5 to 0 eV": 0.71, "−0.3 to 0 eV": 0.74, "0 to 0.3 eV": 0.42, "0 to 1.5 eV": 0.39}, "shares_at_the_fermi_level_percent": {"Hf 5d": 55, "Al 3p": 22, "Ir 5d": 7, "Cu 3d": 7, "the rest": 8}, "states_at_the_fermi_level_per_eV_per_atom_of_its_element": {"Hf 5d": 0.98, "Ir 5d": 0.39, "Cu 3d": 0.18, "Al 3p": 0.4}}, "ground_state": {"method": "r²SCAN", "program": "our DFT code", "energy_above_hull_meV_per_atom": 0, "magnetic_order": "none"}, "notes_on_the_results": {"notes": ["Within 1.5 eV of the Fermi level the density of states, per eV and atom and averaged over about 0.1 eV, is highest (0.89) at −0.55 eV. It stays above half of that from −1.38 to +0.13 eV. Within 1.5 eV of the Fermi level it is lowest (0.22) at +0.85 eV."]}, "run_times": {"this_property": ["Our DFT code, r²SCAN single point with density of states (9 atoms, 441 k-points, 2,304-point k-mesh for the density of states): 26 s on 16 vCPUs (AMD EPYC)."]}}